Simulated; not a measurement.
{"formula": "Cs2SiF6", "space_group": "Fm-3m", "property": "band gap", "method": {"name": "HSE06, without phonons or spin–orbit coupling, but for the values that name the coupling", "program": "our DFT code"}, "caution": "The crystal's structure or ground state is in some doubt; see the notes after the results.", "values": {"band_gap_eV": 9.33, "gap_type": "direct", "valence_top_at": "Γ", "conduction_bottom_at": "Γ", "least_direct_gap_eV": 9.33, "band_gap_with_spin_orbit_eV": 9.32}, "structure": {"cell": {"a": 8.885}, "sites": [["Cs", "8c", 0.25, 0.25, 0.25], ["Si", "4a", 0, 0, 0], ["F", "24e", 0.1913, 0, 0]], "relaxed_in": "r²SCAN", "starting_structure": "a measured one from the Crystallography Open Database"}, "ground_state": {"method": "r²SCAN", "program": "our DFT code", "energy_above_hull_meV_per_atom": 0, "band_gap_eV": 8.09, "magnetic_order": "none"}, "notes_on_the_results": {"notes": ["The gap with spin–orbit coupling is HSE06's, less the 0.01 eV that the coupling takes from the gap in r²SCAN on this structure.", "The remaining notes are on the crystal's structure and ground state.", "Only estimates put some other structures of this formula higher, so one may still be lower. They rest partly on a stored DFT result in VASP's r²SCAN, shifted by a fit to the scale of our DFT code's r²SCAN, and partly on a structure that a learned potential relaxed, and DFT didn't."], "on_the_method": {"known_error": "In our tests on 19 halides to which it gave over 6 eV, HSE06 was 2 eV narrower than the measured gap on average."}}, "run_times": {"this_property": ["Our DFT code, HSE06 single point with band energies (9 atoms, 3×3×3 k-mesh, bands at 3 k-points): 9 s on 16 vCPUs (AMD EPYC).", "Our DFT code, r²SCAN+SOC single point with band energies (9 atoms, 4×4×4 k-mesh, with a search for the band edges over many further k-points): 6 s on 16 vCPUs (AMD EPYC).", "Together these used 4.0 vCPU-minutes.", "Of these, the runs added for a study of the band edges with spin–orbit coupling (methods run: r²SCAN+SOC) used 96 vCPU-seconds.", "A calculation may also rest on runs that weren't added for it."]}}